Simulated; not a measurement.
{"formula": "Ba3Rh2Ga9", "space_group": "Immm", "property": "orbital make-up of the electronic states", "method": {"name": "r²SCAN, with Löwdin's projections of the states", "program": "our DFT code", "known_error": "In our tests on 61 crystals, our DFT code and VASP agreed within 0.05 eV on a centre and 1 point on a share nine times in ten, but another choice of orbitals often changes a share by 10 to 60% of itself, and typically moves a centre by 0.1 eV, or by 0.3 for an early metal's d and 0.7 for a metal's p."}, "notes": ["Our DFT code projects the states on free atoms' orbitals, made orthogonal by Löwdin's method, and our own script averages over energy, so counts and shares are approximate.", "A shell's centre is the mean energy of the middle 80% of its filled states, over all its element's atoms, and its marks are the means around their 10% and 90% points. Its count includes its share of the bonds, so a formally empty shell has one too.", "Energies are from the Fermi level, and states are counted down to −12 eV, or −17 for Ba 5p, Ga 4s and Ga 4p. A shell may have gaps between its marks, so its centre is a mean and needn't be a level. Weight in a distant band can pull a mark far out, and the centre too.", "Densities of states are of both spins, and are converged to about 5%, except beside narrow peaks and in dips. Those at the Fermi level are averaged over about 0.1 eV, so beside a steep edge they take in its tail.", "The rest of the states lies in shells that aren't named, such as most elements' outer s, or in no orbital, as between the atoms. Most metals' empty p shells aren't projected on, so their neighbours' counts and shares take in part of that weight.", "The empty d shell of Ba is projected on for the shares, and not for the counts.", "The d shell of Ba is wide enough to take in part of the neighbours' states, so its weight at the Fermi level can be too high.", "These states are calculated without spin–orbit coupling, which would split Ba 5p."], "values": {"filled_shells": {"Ba 5p": {"electrons_per_atom": 5.9, "centre_eV": -13.7, "lower_mark_eV": -14.4, "upper_mark_eV": -12.5}, "Rh 4d": {"electrons_per_atom": 8.5, "centre_eV": -2.27, "lower_mark_eV": -4.3, "upper_mark_eV": -0.9}, "Ga 4s": {"electrons_per_atom": 1.2, "centre_eV": -6.2, "lower_mark_eV": -9.1, "upper_mark_eV": -2.0}, "Ga 4p": {"electrons_per_atom": 2.3, "centre_eV": -2.99, "lower_mark_eV": -8.4, "upper_mark_eV": -0.6}}, "states_at_the_fermi_level_per_eV_per_atom": 0.35, "mean_states_per_eV_per_atom_in_ranges_from_the_fermi_level": {"−1.5 to 0 eV": 0.58, "−0.3 to 0 eV": 0.41, "0 to 0.3 eV": 0.32, "0 to 1.5 eV": 0.43}, "shares_at_the_fermi_level_percent": {"Ga 4p": 46, "Ba 5d": 23, "Rh 4d": 21, "Ga 4s": 5, "the rest": 5}, "states_at_the_fermi_level_per_eV_per_atom_of_its_element": {"Ba 5d": 0.37, "Rh 4d": 0.53, "Ga 4s": 0.028, "Ga 4p": 0.25}}, "structure": {"cell": {"a": 4.355, "b": 11.417, "c": 12.711}, "sites": [["Ba", "2a", 0, 0, 0], ["Ba", "4i", 0, 0, 0.302], ["Rh", "4h", 0, 0.228, 0.5], ["Ga", "2d", 0.5, 0, 0.5], ["Ga", "8l", 0, 0.2946, 0.1092], ["Ga", "8l", 0, 0.3188, 0.3228]], "relaxed_in": "r²SCAN", "starting_structure": "a calculated one from the Alexandria database"}, "ground_state": {"method": "r²SCAN", "program": "our DFT code", "energy_above_hull_meV_per_atom": 101, "magnetic_order": "none"}, "notes_on_the_results": {"notes": ["Within 1.5 eV of the Fermi level the density of states, per eV and atom and averaged over about 0.1 eV, is highest (0.81) at −1.15 eV. Within 1.5 eV of the Fermi level it is lowest (0.30) at +0.20 eV."]}, "run_times": {"this_property": ["Our DFT code, r²SCAN single point with density of states, 2 runs (14 atoms, 9×9×9 k-mesh, 16×16×16 k-mesh for the density of states): 1.9 min each on 16 vCPUs (AMD EPYC).", "Of these, the runs added for the analysis of the shells (methods run: r²SCAN) used 30 vCPU-minutes.", "Of these, the runs added for the analysis of the Fermi level (methods run: r²SCAN) used 30 vCPU-minutes.", "A calculation may also rest on runs that weren't added for it."]}}